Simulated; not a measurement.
{"formula": "BiCdVO5", "space_group": "Pna2_1", "property": "electric field gradients and quadrupole couplings", "method": {"name": "r²SCAN", "program": "dft", "known_error": "In our tests on 74 crystals, 83 quadrupole couplings of various elements lay typically 10% from the measured ones, and within 25% four times in five, though small ones can be far off."}, "notes": ["The gradients are for atoms at rest. Vzz is the tensor's principal value of largest size. A coupling is the size of eQVzz/h, for the isotope's tabulated quadrupole moment Q (Stone, IAEA, INDC(NDS)-0833, 2021, and for Bi arXiv:2503.19488). A site's number counts its element's sites in the structure's order. The gradients are calculated with harder PAW data than usual, which can change the gradients at elements other than Bi by about a tenth.", "Spin–orbit coupling is left out, which can move the gradients at and beside Bi. In our tests it moved some heavy elements' by next to nothing, and Bi's in Bi₂Se₃ by over half.", "The remaining notes are on the crystal's structure and ground state.", "With spin–orbit coupling a gap in r²SCAN is usually too narrow, so it needn't be nearer the real one than the gap without."], "caution": "Some of these results are doubtful; see the notes after them.", "structure": {"cell": {"a": 14.247, "b": 5.506, "c": 11.712}, "sites": [["Bi", "4a", 0.0861, 0.2465, 0], ["Bi", "4a", 0.1994, 0.7766, 0.1505], ["Cd", "4a", 0.0443, 0.2665, 0.6428], ["Cd", "4a", 0.0878, 0.2899, 0.3009], ["V", "4a", 0.153, 0.8016, 0.4653], ["V", "4a", 0.1565, 0.7745, 0.8155], ["O", "4a", 0.0644, 0.5713, 0.8057], ["O", "4a", 0.0785, 0.0192, 0.1515], ["O", "4a", 0.0869, 0.0664, 0.4642], ["O", "4a", 0.087, 0.5202, 0.1322], ["O", "4a", 0.0932, 0.6018, 0.5459], ["O", "4a", 0.1374, 0.0336, 0.7392], ["O", "4a", 0.1562, 0.6711, 0.3315], ["O", "4a", 0.1639, 0.8675, 0.9564], ["O", "4a", 0.236, 0.3472, 0.0188], ["O", "4a", 0.2412, 0.1401, 0.2763]], "relaxed_in": "r²SCAN", "starting_structure": "a measured one from the Crystallography Open Database"}, "values": {"sites": {"Bi1": {"Vzz_1e21_V_per_m2": -48.7, "asymmetry": 0.67, "Vzz_axis": "at 44° to its shortest bond (to O)", "isotope": "209Bi", "quadrupole_coupling_size_MHz": 497, "highest_NQR_line_MHz": 79.7}, "Bi2": {"Vzz_1e21_V_per_m2": -57.4, "asymmetry": 0.4, "Vzz_axis": "at 37° to its shortest bond (to O)", "isotope": "209Bi", "quadrupole_coupling_size_MHz": 585, "highest_NQR_line_MHz": 96.3}, "Cd1": {"Vzz_1e21_V_per_m2": -12.2, "asymmetry": 0.68}, "Cd2": {"Vzz_1e21_V_per_m2": 4.15, "asymmetry": 0.82}, "V1": {"Vzz_1e21_V_per_m2": -2.2, "asymmetry": 0.8, "isotope": "51V", "quadrupole_coupling_size_MHz": 2.77, "highest_NQR_line_MHz": 0.552}, "V2": {"Vzz_1e21_V_per_m2": 2.12, "asymmetry": 0.29, "isotope": "51V", "quadrupole_coupling_size_MHz": 2.66, "highest_NQR_line_MHz": 0.565}, "O1": {"Vzz_1e21_V_per_m2": -1.76, "asymmetry": 0.84, "isotope": "17O", "quadrupole_coupling_size_MHz": 1.09, "highest_NQR_line_MHz": 0.295}, "O2": {"Vzz_1e21_V_per_m2": -5.02, "asymmetry": 0.56, "isotope": "17O", "quadrupole_coupling_size_MHz": 3.11, "highest_NQR_line_MHz": 0.884}, "O3": {"Vzz_1e21_V_per_m2": -2.97, "asymmetry": 0.35, "isotope": "17O", "quadrupole_coupling_size_MHz": 1.84, "highest_NQR_line_MHz": 0.539}, "O4": {"Vzz_1e21_V_per_m2": 4.46, "asymmetry": 0.74, "isotope": "17O", "quadrupole_coupling_size_MHz": 2.76, "highest_NQR_line_MHz": 0.763}, "O5": {"Vzz_1e21_V_per_m2": 2.71, "asymmetry": 0.96, "isotope": "17O", "quadrupole_coupling_size_MHz": 1.68, "highest_NQR_line_MHz": 0.447}, "O6": {"Vzz_1e21_V_per_m2": 3.87, "asymmetry": 0.06, "isotope": "17O", "quadrupole_coupling_size_MHz": 2.39, "highest_NQR_line_MHz": 0.717}, "O7": {"Vzz_1e21_V_per_m2": 3.61, "asymmetry": 0.68, "isotope": "17O", "quadrupole_coupling_size_MHz": 2.24, "highest_NQR_line_MHz": 0.624}, "O8": {"Vzz_1e21_V_per_m2": -3.65, "asymmetry": 0.73, "isotope": "17O", "quadrupole_coupling_size_MHz": 2.26, "highest_NQR_line_MHz": 0.625}, "O9": {"Vzz_1e21_V_per_m2": 5.09, "asymmetry": 0.35, "isotope": "17O", "quadrupole_coupling_size_MHz": 3.15, "highest_NQR_line_MHz": 0.923}, "O10": {"Vzz_1e21_V_per_m2": -2.78, "asymmetry": 0.3, "isotope": "17O", "quadrupole_coupling_size_MHz": 1.72, "highest_NQR_line_MHz": 0.508}}}, "ground_state": {"method": "r²SCAN", "program": "dft", "energy_above_hull_meV_per_atom": 0, "magnetic_order": "none"}, "notes_on_the_results": {"notes": ["By Löwdin's projections, Bi1's p orbital along the axis of Vzz holds 0.64 electrons, and the two across it 0.50 each on average; Bi2's p orbital along the axis of Vzz holds 0.66 electrons, and the two across it 0.49 each on average. These counts move charge from anions to cations, so they compare only between sites with like neighbours, and to about 0.03 electron. In our tests an imbalance of under 0.2 electron followed the gradient poorly.", "Where the asymmetry is near 1, Vzz's sign and axis say little.", "The remaining notes are on the crystal's structure and ground state.", "The ground state's band edges weren't searched for again with spin–orbit coupling, so its gap with that may be too wide.", "Without spin–orbit coupling, a wide gap in r²SCAN of an oxide of Bi is typically within about 10% of the measured edge of absorption."]}, "run_times": {"this_property": ["r²SCAN single point with electric field gradients (64 atoms, 40 k-points, 800 eV cutoff): 6.6 min on 16 vCPUs (Intel Xeon).", "r²SCAN single point (64 atoms, 40 k-points): 3.2 min on 16 vCPUs (Intel Xeon).", "Together these used 2.6 vCPU-hours."]}}